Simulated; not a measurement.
{"formula": "Hf3Fe2In", "space_group": "P4/mmm", "property": "Bader charges", "method": {"name": "r²SCAN, with Bader's analysis of the density", "program": "our DFT code", "known_error": "In our tests on over 100 crystals, our DFT code's and VASP's mean charges of an element differed by 0.01 e in the median, and by about 0.3 e at most, in perchlorates, where our DFT code's match a calculation with all the electrons."}, "notes": ["Sites are numbered by element in the order of the structure's list, and are given only where an element's atoms differ by 0.05 e or more.", "A Bader charge is not an oxidation state: in a salt it's usually smaller, and in an alloy it also counts how the atoms share the space.", "Our own script averages the atoms' charges, and gives any maximum of the density on a bond between two like atoms of a non-metal or metalloid to those atoms.", "Electrons between the atoms, as in an electride, count as an atom's unless the density has a maximum there.", "The values leave out spin–orbit coupling.", "The remaining notes are on the crystal's structure and ground state.", "r²SCAN puts the magnetic metals Cr, Fe and Co too low in energy beside many of their compounds, so one that has been made can seem unstable, most of all where that element is among its competing phases.", "r²SCAN can give a metal moments that are too large, or that the real one lacks, and can choose the wrong order."], "structure": {"cell": {"a": 3.232, "c": 10.276}, "sites": [["Hf", "1a", 0, 0, 0], ["Hf", "2g", 0, 0, 0.2981], ["Fe", "2h", 0.5, 0.5, 0.1599], ["In", "1d", 0.5, 0.5, 0.5]], "relaxed_in": "r²SCAN", "starting_structure": "a calculated one from the Alexandria database"}, "values": {"mean_charges_e": {"Hf": 1.15, "Fe": -1.27, "In": -0.9}, "charges_of_unlike_sites_e": {"Hf1": 1.25, "Hf2": 1.1}, "mean_basin_volumes_Å3": {"Hf": 15.6, "Fe": 17.9, "In": 24.7}}, "ground_state": {"method": "r²SCAN", "program": "our DFT code", "energy_above_hull_meV_per_atom": 70, "magnetic_order": "ferromagnetic"}, "run_times": {"this_property": ["Our DFT code, r²SCAN single point with Bader charges (6 atoms, 968 k-points, spin-polarised): 78 s on 4 vCPUs (AMD EPYC)."]}}